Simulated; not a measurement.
{"formula": "Na8GeAs4", "space_group": "Fd-3m", "property": "point defect", "of": {"defect": "As on Ge's site"}, "method": {"name": "HSE06 supercell at one k-point, with the atoms held where r²SCAN left them after a search in PBEsol, and corrected for its size", "program": "VASP 6.6.1, with our DFT code for the band gap and the permittivities, and pydefect 0.10.1 for the correction"}, "notes": ["Charges from +1 to −1 were calculated, in a supercell of 52 atoms whose images lie 9.7 Å apart. There, at one mean-value k-point, away from Γ, VASP relaxed eight defect structures with PBEsol, and then, with r²SCAN, the best at each charge that the defect held. A relaxation stops, often at its first step in the second functional, once it is predicted to gain under 4 meV more in the first or 8 meV in the second, and that gain is counted. One that runs out of steps may have up to 50 meV left. The size correction (after Kumagai and Oba) uses a static permittivity of 10.3, from our DFT code's perturbation theory with r²SCAN. That functional gives this crystal a direct gap of only 0.44 eV, so the permittivity is a rough one, from a coarse k-mesh that avoids the points of high symmetry.", "Only the nearest neighbours are listed, so longer bonds may be left out."], "caution": "Some of these results are doubtful; see the notes after them.", "values": {"host_band_gap_eV": 0.71, "stable_charges": [1, 0], "further_charges_may_be_stable": true, "transition_levels": [{"charges": "+1/0", "above_valence_band_eV": null, "below_conduction_band_eV": null}]}, "structure": {"origin_choice": 2, "cell": {"a": 13.732}, "sites": [["Na", "16c", 0, 0, 0], ["Na", "48f", 0.3986, 0.125, 0.125], ["Ge", "8a", 0.125, 0.125, 0.125], ["As", "32e", 0.2304, 0.2304, 0.2304]], "relaxed_in": "r²SCAN", "starting_structure": "a guess, made by putting other elements into another crystal's structure, and relaxing or resizing it with learned potentials"}, "ground_state": {"method": "r²SCAN", "program": "our DFT code", "energy_above_hull_meV_per_atom": 0, "magnetic_order": "none"}, "notes_on_the_results": {"notes": ["VASP then ran HSE06 on three of the defect's structures and on the perfect cell, with the atoms held. Those are the states that were stable in r²SCAN or might become so, and the hybrid hasn't tested any other charge. The valence-band top is the perfect cell's highest level, moved by r²SCAN's step from its k-point to the true top, and the gap of 0.7 eV is HSE06's by our DFT code.", "As the Fermi level rises through the gap, the defect's charge goes from +1 to 0. (+1/0) isn't settled: at a charge of 0, the search for a trapped electron found only one that has at most a quarter of its orbital on any one atom, and whose depth this method can't give. It isn't known whether the defect can turn negative.", "Counting from the valence-band top, the study from r²SCAN's energies, in the same gap, has (+1/0) not settled.", "At a charge of +1, it has 4 As at 2.46 Å and 4 Na at 2.99 to 3.02 Å, where Ge had 4 As at 2.51 Å and 4 Na at 2.97 Å.", "These further numbers aren't settled. By HSE06's own states, at +1, 0 and −1, (+1/0) lies 0.07 eV inside the conduction band.", "The remaining notes are on the crystal's structure and ground state.", "In r²SCAN, a gap as narrow as this crystal's is often half the real one, or less."], "on_the_method": {"known_error": "This sort of defect wasn't checked systematically, but donors' levels deeper than 0.1 eV were 0.3 eV from measured ones on average, and anion vacancies' 0.5 eV."}}, "run_times": {"this_property": ["Our DFT code, r²SCAN single point (26 atoms, 16 k-points): 12 s on 4 vCPUs (Intel Xeon).", "Our DFT code, HSE06 single point with band energies (26 atoms, 3×3×3 k-mesh, bands at 1 k-point): 44 s on 32 vCPUs (AMD EPYC).", "Our DFT code, r²SCAN single point with band energies (26 atoms, 3×3×3 k-mesh, bands at 4 k-points): 25 s on 4 vCPUs (Intel Xeon).", "Our DFT code, r²SCAN DFPT permittivity and Born charges with their ground state (26 atoms, 16 k-points): 5.1 min on 16 vCPUs (AMD EPYC).", "Our DFT code, r²SCAN DFPT Γ-point phonons with their ground state (26 atoms, 16 k-points): 27 min on 16 vCPUs (Intel Xeon).", "pydefect, finite-size charge corrections, 18 runs: 2 to 3 s each on 4 vCPUs (AMD EPYC), summing to 39 s.", "Its runs, timed or not, include those on the perfect crystal, and the semilocal search for the defect's structures."]}}